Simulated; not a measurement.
{"formula": "CuZn2GaSe4", "space_group": "I-42m", "property": "lattice thermal conductivity", "of": {"temperature_K": 300}, "method": {"name": "the phonons' Boltzmann equation with three-phonon, four-phonon and isotope scattering, and wave-like tunnelling between branches, on forces from r²SCAN", "program": "The DFT code, phono3py 4.13 and FourPhonon 1.3, with our own scripts for the force constants", "known_error": "In our test of r²SCAN near 300 K on 44 crystals that are bonded in three dimensions, it lay typically 13% above single crystals' measured values and 50% above polycrystals', and one in ten was off by a factor of 2."}, "notes": ["The crystal is taken as perfectly ordered, and any mixing of its elements on one kind of site, as in a solid solution, would usually lower the conductivity, and greatly if their masses differ widely.", "The conductivity is a mean over directions, for the perfect lattice as it is at 0 K, whether or not that survives to this temperature.", "The force constants were fitted to the forces in 140 randomly displaced supercells, with Born charges found by perturbation theory with r²SCAN.", "The strongest bonds set the cubic forces' share, which says little of a loosely held atom.", "The carriers' medians are weighted by the heat that each mode carries, and that of the free path needn't be the product of the other two. These medians follow whichever modes still carry the heat, so more scattering can raise them.", "Branches are counted from the lowest at each wavevector.", "The phonons' mesh has 1,210 wavevectors, and a listed mode's share of the heat is that of all its equivalent wavevectors together. The modes nearest Γ also stand for the longer waves that the mesh misses, so their shares, and those of the lowest frequencies, depend on the mesh.", "Tunnelling between branches is in the conductivity, and is left out of the shares of the heat and of the medians.", "The grains' walls are taken to scatter every phonon.", "Wavevectors q are in the reciprocal axes of the conventional cell.", "The remaining notes are on the crystal's structure and ground state.", "r²SCAN puts Cu's and Ag's filled d levels too high, so such a compound's gap is typically 0.6 to 1.1 eV too narrow, and can close."], "structure": {"cell": {"a": 5.641, "c": 11.197}, "sites": [["Cu", "2a", 0, 0, 0], ["Zn", "4d", 0, 0.5, 0.25], ["Ga", "2b", 0, 0, 0.5], ["Se", "8i", 0.2492, 0.2492, 0.1226]], "relaxed_in": "r²SCAN", "starting_structure": "a calculated one from the Materials Project"}, "values": {"conductivity_W_per_m_K": 9.4, "conductivity_by_axis_W_per_m_K": {"a": 9.1, "b": 9.1, "c": 9.9}, "isotopically_pure_conductivity_W_per_m_K": 9.6, "conductivity_in_100_nm_grains_W_per_m_K": 4.2, "frequency_below_which_heat_is_carried_in_100_nm_grains_cm-1": {"50%": 52, "90%": 108}, "percent_of_heat_by_the_lowest_three_branches_in_100_nm_grains": 67, "lattice_thermal_diffusivity_mm2_per_s": 5.3, "isochoric_heat_capacity_MJ_per_m3_K": 1.76, "heat_carriers": {"median_free_path_nm": 140, "median_speed_km_per_s": 2.3, "median_lifetime_ps": 59, "percent_of_heat_capacity_that_carries_half_the_heat": 0.77}, "frequency_below_which_heat_is_carried_cm-1": {"50%": 37, "90%": 82}, "percent_of_heat_by_frequency_cm-1": {"0 to 20": 16, "20 to 40": 40, "40 to 60": 24, "60 to 80": 9, "80 to 100": 4, "100 to 120": 3, "over 120": 3}, "percent_of_heat_by_branch": {"1": 37, "2": 26, "3": 21, "4": 1, "5": 2, "6": 2, "7 to 24": 11}, "modes_that_carry_the_most_heat": [{"branch": 3, "at": "q = (1/11, 0, 0)", "equivalent_wavevectors": 4, "frequency_cm-1": 22, "speed_km_per_s": 4.1, "lifetime_ps": 160, "percent_of_heat": 4.0}, {"branch": 1, "at": "q = (1/11, 0, 0)", "equivalent_wavevectors": 4, "frequency_cm-1": 14, "speed_km_per_s": 2.6, "lifetime_ps": 410, "percent_of_heat": 4.0}, {"branch": 3, "at": "q = (1/11, 0, 1/5)", "equivalent_wavevectors": 8, "frequency_cm-1": 36, "speed_km_per_s": 4.4, "lifetime_ps": 68, "percent_of_heat": 3.6}, {"branch": 2, "at": "q = (1/11, 0, 0)", "equivalent_wavevectors": 4, "frequency_cm-1": 15, "speed_km_per_s": 2.7, "lifetime_ps": 320, "percent_of_heat": 3.3}, {"branch": 1, "at": "q = (1/11, 0, 1/5)", "equivalent_wavevectors": 8, "frequency_cm-1": 15, "speed_km_per_s": 1.9, "lifetime_ps": 350, "percent_of_heat": 3.3}, {"branch": 3, "at": "q = (0, 0, 1/5)", "equivalent_wavevectors": 2, "frequency_cm-1": 25, "speed_km_per_s": 4.1, "lifetime_ps": 200, "percent_of_heat": 2.9}, {"branch": 1, "at": "q = (1/11, 1/11, 0)", "equivalent_wavevectors": 4, "frequency_cm-1": 14, "speed_km_per_s": 1.8, "lifetime_ps": 440, "percent_of_heat": 1.9}, {"branch": 1, "at": "q = (2/11, 1/11, 1/5)", "equivalent_wavevectors": 16, "frequency_cm-1": 28, "speed_km_per_s": 2.1, "lifetime_ps": 100, "percent_of_heat": 1.8}], "heat_capacity_weighted_anharmonic_linewidth_percent_of_frequency": 1.4, "cubic_forces_at_classical_thermal_displacements_percent_of_harmonic": 21, "four_phonon_percent_of_heat_carrying_phonons_scattering": 13, "tunnelling_percent_of_conductivity": 2}, "ground_state": {"method": "r²SCAN", "program": "dft", "energy_above_hull_meV_per_atom": 4, "magnetic_order": "none"}, "notes_on_the_results": {"notes": ["The conductivity would be 16% higher without four-phonon scattering, and 1% lower in the relaxation-time approximation.", "Our own correction for the longest sound waves, which phono3py's mesh samples poorly, gives 14% of the conductivity.", "Tunnelling isn't calculated again for the mean values without four-phonon scattering, with one isotope of each element and in grains, but is held at 0.17 W/(m K).", "By the fitted force constants, the lowest optical mode at Γ is 68 cm⁻¹, moving the atoms mostly perpendicular to c, with 37% of its kinetic energy on Se, 31% on Cu and 29% on Zn; and the lowest mode of the waves that double the cell, at q = (1/2, 1/2, 0), is 54 cm⁻¹, with 48% of its kinetic energy on Se, 34% on Zn and 11% on Cu.", "A separate calculation of its harmonic spectrum, by frozen waves, found no imaginary mode at its own wavevectors."]}, "run_times": {"this_property": ["Drawing of randomly displaced supercells: 1 s on 4 vCPUs (AMD EPYC).", "r²SCAN single point, 54 runs: from 9 s (40 atoms, 9 k-points) to 24 s (40 atoms, 16 k-points) on 16 vCPUs (AMD EPYC), summing to 14 min.", "r²SCAN single point, 90 runs: from 21 s (24 atoms, 12 k-points) to 53 s (32 atoms, 12 k-points) on 4 vCPUs (AMD EPYC), summing to 49 min.", "r²SCAN DFPT permittivity and Born charges with their ground state (8 atoms, 147 k-points, 8×8×8 k-mesh for the density and further k-points of its own for the field's response): 29 s on 16 vCPUs (AMD EPYC).", "phono3py and FourPhonon, phonon Boltzmann transport with three-phonon scattering and randomly sampled four-phonon processes, after a fit of force constants to given forces (8 atoms, 1,210 three-phonon q-points): 3.3 min on 16 vCPUs (AMD EPYC).", "Together these used 8.0 vCPU-hours."]}}